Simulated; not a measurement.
{"formula": "C5H5Cl2CuNO", "space_group": "P2_1/c", "property": "effective masses", "method": {"name": "r²SCAN+rVV10 without spin–orbit coupling or phonons, as the bare bands' conductivity masses, averaged over each edge's carriers at 300 K", "program": "The DFT code and BoltzTraP2 26.3.1"}, "notes": ["A carrier's mass is the harmonic mean over directions.", "The distance to the next band is the least at one k-point, among the states within 0.1 eV of the edge.", "The moments are held in their order, which a real crystal may have lost at 300 K. Another order, even of nearly the same energy, can halve or double a heavy mass.", "Values are capped at 50 mₑ. A heavier mass is only rough, and the interpolation's noise can make it far too light.", "The remaining notes are on the crystal's structure and ground state.", "Without a U, the gap in r²SCAN+rVV10 of a compound with moments on an open d shell can be several times too narrow.", "r²SCAN+rVV10 can choose the wrong magnetic order, or give one to a crystal that really has none."], "caution": "Some of these results are doubtful; see the notes after them.", "structure": {"cell": {"a": 5.843, "b": 13.492, "c": 9.562, "beta": 106.51}, "sites": [["N", "4e", 0.0755, 0.1808, 0.4633], ["H", "4e", 0.0836, 0.5899, 0.4818], ["H", "4e", 0.1534, 0.7339, 0.9245], ["H", "4e", 0.208, 0.0543, 0.8731], ["H", "4e", 0.2926, 0.13, 0.3427], ["H", "4e", 0.3989, 0.1979, 0.7843], ["Cu", "4e", 0.2758, 0.5211, 0.0907], ["C", "4e", 0.0085, 0.1484, 0.9788], ["C", "4e", 0.0348, 0.7554, 0.9879], ["C", "4e", 0.1675, 0.1296, 0.8979], ["C", "4e", 0.2232, 0.1958, 0.3805], ["C", "4e", 0.2751, 0.2087, 0.8485], ["O", "4e", 0.0323, 0.0873, 0.4967], ["Cl", "4e", 0.3701, 0.618, 0.2862], ["Cl", "4e", 0.3978, 0.5729, 0.8541]], "relaxed_in": "r²SCAN+rVV10", "starting_structure": "a measured one from the Crystallography Open Database"}, "values": {"electron_mass_mₑ": 21, "electron_masses_by_direction_mₑ": {"along b": 15, "at 22° from [101]": 15, "at 6° from [10−1]": "over 50"}, "electron_density_of_states_mass_mₑ": 13, "effective_density_of_conduction_states_at_300_K_per_cm3": 1.2e+21, "distance_to_the_next_conduction_band_of_its_spin_eV": 0.0, "hole_mass_mₑ": 33, "hole_masses_by_direction_mₑ": {"at 16° from the normal to the bc plane": 23, "along b": 27, "at 16° from c": "over 50"}, "hole_density_of_states_mass_mₑ": 15, "effective_density_of_valence_states_at_300_K_per_cm3": 1.5e+21, "distance_to_the_next_valence_band_of_its_spin_eV": 0.0}, "ground_state": {"method": "r²SCAN+rVV10", "program": "dft", "energy_above_hull_meV_per_atom": 332, "magnetic_order": "antiferromagnetic"}, "notes_on_the_results": {"notes": ["Electrons: 14.9 mₑ along b, 15.3 at 22° from [101] and 110 at 6° from [10−1], with a harmonic mean of 21.2. Their density-of-states mass, with all bands and valleys, is 13.1 mₑ. At the edge's own wavevector, the next band of its spin lies 0.03 eV higher. Among the states within 0.1 eV of the edge, that vertical distance falls to zero.", "Holes: 22.7 mₑ at 16° from the normal to the bc plane, 27.0 along b and 100 at 16° from c, with a harmonic mean of 33.1. Their density-of-states mass, with all bands and valleys, is 15.1 mₑ. At the edge's own wavevector, the next band of its spin lies 0.04 eV lower. Among the states within 0.1 eV of the edge, that vertical distance falls to zero.", "The gap of these bands, 1.31 eV, is well under HSE06's, 3.16, but HSE06 can overstate the gaps of such compounds, so either may be the nearer.", "The magnetic cell is twice as large as the crystal's primitive cell. That folds the bands, so the next band can be the same one, brought from another wavevector.", "The interpolation failed our checks on a uniform k-mesh of 40 points, so these masses are from one of 280, with any finer points near the band edges."], "on_the_method": {"known_error": "We have no test on magnets or on bands as narrow as its electrons' and holes', whose masses depend strongly on the functional, and whose real carriers often hop as small polarons."}}, "run_times": {"this_property": ["r²SCAN+rVV10 single point with band energies, 45 runs (120 atoms, 32 k-points, spin-polarised): from 68 s (bands at 2 k-points) to 9.1 min (bands at 160 k-points) on 16 vCPUs (AMD EPYC), summing to 4.8 h.", "BoltzTraP2, band interpolation and Boltzmann transport, 2 runs (120 atoms, 36 bands): 3 s (81 irreducible k-points) and 7 s (525 irreducible k-points) on 4 vCPUs.", "BoltzTraP2, band interpolation and Boltzmann transport (120 atoms, 36 bands, 3,375 irreducible k-points): 2.1 min on 32 vCPUs (AMD EPYC).", "Together these used 78 vCPU-hours."]}}